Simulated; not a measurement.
{"formula": "HoNiSb", "space_group": "F-43m", "property": "relaxed structure and ground state", "method": {"name": "RPBE", "program": "our DFT code", "in_general": "The crystal is relaxed with density functional theory in our DFT code, a plane-wave PAW code, using RPBE, a GGA functional, with spin. DFT starts from a learned potential's guess (PET-MAD or PET-OMat) where that lies near the starting structure, and from the starting structure too where the guess goes far. A few collinear magnetic orders are tried wherever a moment survives, and the relaxation keeps the starting symmetry unless such an order lowers it. All this is at 0 K, for perfectly ordered crystals, without zero-point energy, spin–orbit coupling, a Hubbard U or long-range dispersion forces.", "caveats": ["Holding 4f in the core can leave false steps in formation energy against La and Lu, which keep it in the valence. We haven't measured them in RPBE. A frozen 4f shell overstates the lanthanides' contraction. In our r²SCAN tests against measured cells, insulators' volumes were typically 2% too large with Pr or Nd and 1 to 2% too small with Dy to Tm, against 0.5% too large with Y, La or Lu.", "Our PAW files hold the 4f electrons of Ho in the core, as those of a trivalent ion, so its 4f moments and levels are left out unless a method treats that shell by name."]}, "notes": ["Ho is calculated as trivalent, with its 4f electrons held in the core, so their moment and levels are left out. Its PAW file is pslibrary's, regenerated by Quantum ESPRESSO 7.5's atomic code with an added f projector that was set by agreement with VASP.", "Holding 4f in the core can leave false steps in formation energy against La and Lu, which keep it in the valence. We haven't measured them in RPBE. A frozen 4f shell overstates the lanthanides' contraction. In our r²SCAN tests against measured cells, insulators' volumes were typically 2% too large with Pr or Nd and 1 to 2% too small with Dy to Tm, against 0.5% too large with Y, La or Lu."], "values": {"volume_Å3_per_atom": 21.78, "density_g_per_cm3": 8.78, "formation_energy_eV_per_atom": -0.875, "band_gap_eV": 0.29, "least_direct_gap_eV": 1.11, "magnetic_order_without_4f_moments": "none"}, "structure": {"cell": {"a": 6.394}, "sites": [["Ho", "4a", 0, 0, 0], ["Ni", "4c", 0.25, 0.25, 0.25], ["Sb", "4b", 0.5, 0.5, 0.5]], "relaxed_in": "RPBE", "starting_structure": "a measured one from the Crystallography Open Database", "before_relaxation": {"space_group": "F-43m", "cell": {"a": 6.29}, "sites": [["Ho", "4a", 0, 0, 0], ["Ni", "4c", 0.25, 0.25, 0.25], ["Sb", "4b", 0.5, 0.5, 0.5]]}}, "measured": ["Measured at an unlisted temperature: a = 6.290 Å (Proc. Rare Earth Res. Conf., 11th 2, 642, 1974; COD 1537832). The relaxed volume is 5.0% larger."], "notes_on_the_results": {"notes": ["Relaxed HoNiSb: space group F-43m, 3 atoms in the primitive cell, 21.78 Å³ per atom, 8.78 g/cm³", "Neighbours: Ho has 4 Ni at 2.77 Å and 6 Sb at 3.20 Å. Ni has 4 Sb at 2.77 Å and 4 Ho at 2.77 Å. Sb has 4 Ni at 2.77 Å and 6 Ho at 3.20 Å.", "Formation energy: −0.875 eV per atom, from hcp Ho (space group P6_3/mmc), ferromagnetic fcc Ni (space group Fm-3m) and rhombohedral Sb (space group R-3m).", "Magnetism: no moments survive from a start with parallel spins. Ho's 4f moment is left out, since its 4f electrons are held in the core.", "Band gap (RPBE): 0.29 eV, indirect, from Γ to X. The least direct gap is 1.11 eV, at a point near k = (0.13, 0.04, 0.01). Here k is in the reciprocal axes of the conventional cell."]}, "run_times": {"this_calculation": ["The learned potential PET-OMat, first guess at the structure, which DFT may not use (3 atoms): 7 s on 4 vCPUs (Intel Xeon).", "Our DFT code, RPBE single point, 4 runs (3 atoms): from 2 s (6×6×6 k-mesh, light settings) to 5 s (5×5×5 k-mesh, spin-polarised) on 4 vCPUs (Intel Xeon), summing to 13 s.", "Our DFT code, RPBE relaxation (3 atoms, 7×7×7 k-mesh, 5 steps): 11 s on 4 vCPUs (Intel Xeon).", "Our DFT code, RPBE single point with band energies, 3 runs (3 atoms, 7×7×7 k-mesh): from 3 s (bands at 12 k-points) to 5 s (bands at 72 k-points) on 4 vCPUs (Intel Xeon), summing to 11 s.", "Together these used 2.8 vCPU-minutes."]}}